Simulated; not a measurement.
{"formula": "La2ZnSn2", "space_group": "C2/m", "property": "electric field gradients and quadrupole couplings", "method": {"name": "r²SCAN", "program": "dft", "known_error": "In our tests on 74 crystals, 83 quadrupole couplings of various elements lay typically 10% from the measured ones, and within 25% four times in five, though small ones can be far off."}, "notes": ["The gradients are for atoms at rest. Vzz is the tensor's principal value of largest size. A coupling is the size of eQVzz/h, for the isotope's tabulated quadrupole moment Q (Stone, IAEA, INDC(NDS)-0833, 2021). A site's number counts its element's sites in the structure's order.", "Spin–orbit coupling is left out, which can move the gradients at and beside Sn. In our tests it moved some heavy elements' by next to nothing, and Bi's in Bi₂Se₃ by over half."], "caution": "Some of these results are doubtful; see the notes after them.", "structure": {"cell": {"a": 12.041, "b": 4.692, "c": 11.76, "beta": 120.63}, "sites": [["La", "4i", 0.0613, 0, 0.3535], ["La", "4i", 0.1895, 0, 0.0759], ["Zn", "4i", 0.2238, 0, 0.7255], ["Sn", "4i", 0.3625, 0, 0.4153], ["Sn", "4i", 0.4896, 0, 0.8703]], "relaxed_in": "r²SCAN", "starting_structure": "a calculated one from the Alexandria database"}, "values": {"sites": {"La1": {"Vzz_1e21_V_per_m2": -3.01, "asymmetry": 0.86, "Vzz_axis": "at 58° to its shortest bond (to Zn)", "isotope": "139La", "quadrupole_coupling_size_MHz": 15.0, "highest_NQR_line_MHz": 2.96}, "La2": {"Vzz_1e21_V_per_m2": 8.78, "asymmetry": 0.32, "Vzz_axis": "at 67° to its shortest bond (to Zn)", "isotope": "139La", "quadrupole_coupling_size_MHz": 43.7, "highest_NQR_line_MHz": 9.27}, "Zn": {"Vzz_1e21_V_per_m2": -0.76, "asymmetry": 0.91, "isotope": "67Zn", "quadrupole_coupling_size_MHz": 2.24, "highest_NQR_line_MHz": 0.6}, "Sn1": {"Vzz_1e21_V_per_m2": 11.3, "asymmetry": 0.66}, "Sn2": {"Vzz_1e21_V_per_m2": 15.3, "asymmetry": 0.83}}}, "ground_state": {"method": "r²SCAN", "program": "dft", "energy_above_hull_meV_per_atom": 55, "magnetic_order": "none"}, "notes_on_the_results": {"notes": ["At Zn, Sn1 and Sn2, a coarser mesh of k-points may change the gradient by up to a quarter, or by 0.04 × 10²¹ V/m² where it is small.", "Where the asymmetry is near 1, Vzz's sign and axis say little."]}, "run_times": {"this_property": ["r²SCAN single point with electric field gradients, 2 runs (10 atoms): 33 s (1,512 k-points) and 37 s (800 k-points) on 16 vCPUs (AMD EPYC)."]}}